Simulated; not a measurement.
{"property": "cleavage", "host": "Mo", "host_structure": "bcc", "plane": "(2 1 1)", "series": ["The cleavage of bcc Mo", "The cleavage of bcc crystals on (2 1 1)"], "definition": "The work of separation is the energy to part the crystal at a cut, per unit area, and so is the sum of the two new faces' energies. The rigid one moves the two sides apart with no atom relaxed, and the traction is its slope with the opening. The cut is the one with the lowest relaxed work that was found in the plane's own cell, and the lowest work also counts any wider cell that was searched. Griffith's toughness is the stress intensity at which a sharp mode-I crack on this plane releases the lowest work, by anisotropic elasticity in plane strain. It is given as a range over the directions of the crack's front. It leaves out lattice trapping and plastic flow, so a ductile metal's real toughness is far higher. The z axis is the plane's normal, so a slab's upper face is (2 1 1).", "method": "r²SCAN in VASP 6.6.1 (a patched build), on 12 atoms that are 15.4 Å thick, in a cell of 2.73 × 4.46 Å, with about 12.5 Å of vacuum once they're apart. The learned potential PET-MAD ranked 1 cut of the plane's own cell, and searched the lowest for other forms, in 32 relaxations from shakes and bursts of heat. It searched 3 doubled cells and the 2×2 one likewise, for reconstructions and stepped cuts, in 365 more. r²SCAN then relaxed the starts that are listed, and every value and structure here is DFT's. No atom was added or removed, and a reconstruction of a longer period would be missed. Proposed forms in which a layer peels off, or a whole dense plane of a clean face slides onto other sites, were left out, since in a metastable crystal they begin another phase. The slab's middle, with 4 of its atoms, was held as in the crystal. The rest was relaxed on 96 k-points, and the energy is on 242 k-points, with Methfessel–Paxton smearing of 0.16 eV and, where its faces differ, a dipole correction. A relaxation had that only if the slab has a gap and its two vacuum levels differ by over 1 eV. The closed cell has the same points in the plane, and its cut was opened by lengthening its third vector, with fewer points along that as it opens, which can move the curve's tail by up to 3% of the work. All values are from plane waves to 600 eV and the PAW dataset Mo_sv_GW. Stresses were corrected for the basis's Pulay stress. Moments, parallel on each face, were tried on any d elements among the atoms that lose bonds. A magnetic state is given if it's over 4 meV lower, so where moments are just setting in, a traction can be too high by a few per cent of the peak. PBEsol, RPBE and r²SCAN+rVV10 repeated the key energies, and the traction at r²SCAN's peak, as single points on its structures, strained to their own lattices, but for r²SCAN+rVV10, which is on r²SCAN's. The other functionals had the starting moments of r²SCAN's magnetic states, and tried no others. Bader's charges are from critic2. Neighbours are listed out to 3.33 Å, or to 1.22 times the nearest one's distance if that is more, and gaps are those on the k-mesh. There is no spin–orbit coupling, zero-point motion or temperature.", "known_errors": "The main method missed its check against published measurements, most of them taken from abstracts or at second hand: Griffith's toughness was off by 64% (1.3 MPa√m) at the median of 12 measured planes of metallic crystals, and too low in 9, as plastic flow adds to the real one, and the order was right in 60% of the pairs whose measurements differ by over 30%. The plane of lowest toughness was one that is seen to cleave most readily in 36 of 47 crystals. In a sample of planes, a finer k-mesh or a thicker slab moved the work by under 1%, but by 3% where a face reconstructs deeply. Single points in a second code, our DFT code, on the same structures gave most works within 2%, and all within about 4%. With dispersion a slab still attracts its images: twice the vacuum raised such functionals' works by up to 0.013 J/m², which is 3% of a layered crystal's. A harder search of the wider cells was then added wherever a wider form competes, except in metallic elements, but such a plane may have a still lower one. The traction is that of the cut of the lowest rigid work, and on the learned potential another cut's peak is over 10% lower in 4% of planes.", "rigid_work_of_separation_J_per_m2": {"r2SCAN": 6.9, "PBEsol": 7.12, "RPBE": 6.03, "r2SCAN+rVV10": 7.59}, "relaxed_work_of_separation_J_per_m2": {"r2SCAN": 6.28, "PBEsol": 6.52, "RPBE": 5.46, "r2SCAN+rVV10": 6.96}, "agreement_on_the_lowest_work": "The methods span 1.5 J/m², or 24% of their mean size.", "peak_traction_GPa": {"r2SCAN": 39.5, "PBEsol": 40.2, "RPBE": 35.0, "r2SCAN+rVV10": 41.2}, "agreement_on_the_traction": "The methods span 6.2 GPa, or 16% of their mean size.", "opening_at_the_peak_r2SCAN_ang": 0.66, "Griffith_toughness_r2SCAN_MPa_sqrt_m": [1.46, 1.49], "stiffness_along_the_normal_r2SCAN_GPa": 426, "cut": {"bonds_broken_in_the_cell": "4 Mo–Mo of 2.73 Å, 4 Mo–Mo of 3.15 Å", "outermost_atoms": "1 Mo on both faces", "gap_between_its_atomic_planes_ang": 1.29, "bonds_broken_per_nm2": 65.8, "rigid_work_per_broken_bond_r2SCAN_eV": 0.66}, "perfect_crystal_r2SCAN": {"space_group": "Im-3m (229)", "conventional_cell_to_which_the_indices_refer": {"a_ang": 3.151}, "atoms": [{"element": "Mo", "neighbours_ang": "8 Mo at 2.729, 6 Mo at 3.151", "bader_charge_e": 0.0}]}, "rigid_opening_r2SCAN": {"columns": ["opening_ang", "energy_J_per_m2", "traction_GPa"], "rows": ["0 | 0.0 | 0.08", "0.15 | 0.161 | 19.5", "0.3 | 0.548 | 31.0", "0.45 | 1.064 | 37.0", "0.6 | 1.639 | 39.3", "0.66 | 1.875 | 39.5", "0.8 | 2.423 | 38.6", "1.05 | 3.338 | 34.0", "1.4 | 4.371 | 24.9", "1.9 | 5.354 | 15.5", "2.6 | 6.161 | 8.09", "3.6 | 6.667 | 2.91", "apart | 6.905 | –"]}, "starts_on_the_coarser_mesh_r2SCAN": [{"start": "the rigid cut", "work_J_per_m2": 6.28, "ended": "as the one given"}, {"start": "a shake of the best", "work_J_per_m2": 6.28}], "relaxed_slab_r2SCAN": {"work_function_eV": 4.08, "outermost_atoms_of_either_face": [{"element": "Mo", "depth_ang": 0.0, "moved_outwards_ang": -0.18, "moved_sideways_ang": 0.05, "neighbours_ang": "1 Mo at 2.506, 2 Mo at 2.639, 2 Mo at 2.729, 1 Mo at 3.039, 2 Mo at 3.063", "bader_charge_e": -0.15}, {"element": "Mo", "depth_ang": 1.07, "moved_outwards_ang": 0.03, "moved_sideways_ang": 0.04, "neighbours_ang": "2 Mo at 2.639, 1 Mo at 2.716, 2 Mo at 2.729, 2 Mo at 2.759, 2 Mo at 3.063, 2 Mo at 3.112, 1 Mo at 3.184", "bader_charge_e": 0.04}, {"element": "Mo", "depth_ang": 2.37, "moved_outwards_ang": 0.02, "moved_sideways_ang": 0.04, "neighbours_ang": "1 Mo at 2.506, 4 Mo at 2.724, 3 Mo at 2.761, 1 Mo at 3.039, 2 Mo at 3.112, 1 Mo at 3.151, 2 Mo at 3.163", "bader_charge_e": 0.1}], "structure": {"cell_ang": [[2.729, 0.0, 0.0], [0.0, 4.457, 0.0], [0.0, 0.0, 26.7]], "atoms_ang": ["Mo 0.859 2.228 6.431", "Mo 1.780 4.457 7.503", "Mo 2.765 6.685 8.798", "Mo 3.651 8.913 10.080", "Mo 4.549 11.142 11.396", "Mo 5.458 13.370 12.683", "Mo 6.368 15.599 13.969", "Mo 7.278 17.827 15.256", "Mo 8.175 20.055 16.572", "Mo 9.061 22.284 17.854", "Mo 10.046 24.512 19.149", "Mo 10.967 26.740 20.221"]}}, "run_times": ["r²SCAN relaxation of the crystal, in VASP (1 atoms): 178 s on 16 vCPUs (AMD EPYC).", "a search of cuts and their faces on the learned potential PET-MAD (12 atoms): 92 s on 16 vCPUs (AMD EPYC).", "r²SCAN relaxation of a slab, in VASP (12 atoms): 696 s on 16 vCPUs (Intel Xeon).", "r²SCAN trial of moments, in VASP (12 atoms): 2,397 s on 16 vCPUs (AMD EPYC).", "r²SCAN relaxation of a slab, from a shake, in VASP (12 atoms): 1,471 s on 16 vCPUs (AMD EPYC).", "r²SCAN single point of the closed cell, in VASP (12 atoms): 1,961 s on 16 vCPUs (AMD EPYC).", "r²SCAN single point of a slab, in VASP, 2 runs (12 atoms): 768 to 4,447 s each on 16 vCPUs (AMD EPYC).", "r²SCAN single point of a partly opened cut, in VASP, 11 runs (12 atoms): 762 to 1,610 s each on 16 vCPUs (AMD EPYC, Intel Xeon).", "PBEsol relaxation of the crystal, in VASP (1 atoms): 78 s on 16 vCPUs (AMD EPYC).", "PBEsol single point of the closed cell, in VASP (12 atoms): 968 s on 16 vCPUs (AMD EPYC).", "PBEsol single point of a slab, in VASP, 2 runs (12 atoms): 418 to 444 s each on 16 vCPUs (AMD EPYC).", "PBEsol single point of a partly opened cut, in VASP (12 atoms): 838 s on 16 vCPUs (AMD EPYC).", "RPBE relaxation of the crystal, in VASP (1 atoms): 36 s on 16 vCPUs (AMD EPYC).", "RPBE single point of the closed cell, in VASP (12 atoms): 604 s on 16 vCPUs (Intel Xeon).", "RPBE single point of a slab, in VASP, 2 runs (12 atoms): 354 to 386 s each on 16 vCPUs (AMD EPYC, Intel Xeon).", "RPBE single point of a partly opened cut, in VASP (12 atoms): 522 s on 16 vCPUs (AMD EPYC).", "r²SCAN+rVV10 single point of the closed cell, in VASP (12 atoms): 1,503 s on 16 vCPUs (AMD EPYC).", "r²SCAN+rVV10 single point of a slab, in VASP, 2 runs (12 atoms): 791 to 993 s each on 16 vCPUs (AMD EPYC).", "r²SCAN+rVV10 single point of a partly opened cut, in VASP (12 atoms): 1,121 s on 16 vCPUs (AMD EPYC).", "a search of faces in a wider cell on the learned potential PET-MAD, 4 runs (24 to 48 atoms): 131 to 904 s each on 16 vCPUs (AMD EPYC).", "r²SCAN phonons and stiffness of the unstrained crystal, in VASP (32 atoms): 2,504 s on 32 vCPUs (Intel Xeon)."]}